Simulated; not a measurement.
{"formula": "Li2HgPb5", "space_group": "Cmcm", "property": "relaxed structure and formation energy", "method": {"name": "r²SCAN", "program": "our DFT code", "known_error": "On alloys and other crystals with few anions or none in our tests, it missed measured formation enthalpies by 0.05 eV per atom and volumes by 1.5% on average. Its competing phases and elements may have used any of our builds. Put on one zero, their energies agreed within 0.13 meV per atom in nine of ten, but about one magnetic run in fifty ended in another state."}, "notes": ["A learned potential took the relaxation's first steps, and DFT finished it. No distortion of lower symmetry was looked for, except any that an order of spins or orbitals brings, so the crystal may be unstable against one.", "The hull is built from a list of measured and predicted phases of these elements, in the same method. Most of those were relaxed by a learned potential and then loosely by DFT, which in a few left the potential's cell as it was.", "Without spin–orbit coupling, which lowers free atoms of Tl, Pb, Bi and Po, the cohesive energy is too high.", "The states at the Fermi level are averaged over about 0.1 eV.", "A label such as Pb1 counts that element's sites, in the structure's order.", "Our list of phases has no other structure of this formula, so none was compared."], "values": {"formation_energy_eV_per_atom": -0.136, "energy_above_hull_meV_per_atom": 39, "cohesive_energy_eV_per_atom": 2.35, "band_gap_eV": 0.0, "states_at_fermi_level_per_eV_per_atom": 0.39, "unenhanced_sommerfeld_coefficient_mJ_per_K2_per_mol_of_atoms": 0.93, "density_g_per_cm3": 9.85, "volume_Å3_per_atom": 26.36, "magnetic_order": "none", "formation_energy_with_spin_orbit_eV_per_atom": -0.151, "band_gap_with_spin_orbit_eV": 0.0, "states_at_fermi_level_with_spin_orbit_per_eV_per_atom": 0.41, "dimensions_of_bonding": 3, "is_polar": false, "nearest_neighbours_Å": {"Li–Hg": 2.86, "Hg–Pb": 3.1, "Li–Pb": 3.13}, "neighbours": {"Li": "2 Hg at 2.86 Å, 7 Pb at 3.13 to 3.32 Å and 2 Li at 3.46 Å", "Hg": "4 Li at 2.86 Å, 5 Pb (1 at 3.10, 2 at 3.21 and 2 at 3.30 Å) and 2 Hg at 3.46 Å", "Pb1": "3 Hg (1 at 3.10 and 2 at 3.21 Å), 4 Li at 3.31 Å and 6 Pb (2 at 3.46 and 4 at 3.55 Å)", "Pb2": "3 Li (1 at 3.24 and 2 at 3.32 Å), 1 Hg at 3.30 Å and 9 Pb at 3.46 to 3.59 Å", "Pb3": "2 Li at 3.13 Å and 10 Pb at 3.38 to 3.59 Å [cuboctahedron]"}, "lowest_mixture_of_other_formulas": [{"formula": "Pb", "share_of_atoms": 0.5}, {"formula": "Li6Hg5Pb", "space_group": "Immm", "share_of_atoms": 0.3, "formation_energy_eV_per_atom": -0.368, "structure_is_from": "Alexandria"}, {"formula": "LiPb", "space_group": "Pm-3m", "share_of_atoms": 0.2, "formation_energy_eV_per_atom": -0.319, "structure_is_from": "the Materials Project"}], "energy_above_that_mixture_meV_per_atom": 39}, "structure": {"cell": {"a": 3.456, "b": 11.615, "c": 21.013}, "sites": [["Li", "8f", 0, 0.1745, 0.1551], ["Hg", "4c", 0, 0.7693, 0.25], ["Pb", "4c", 0, 0.5023, 0.25], ["Pb", "8f", 0, 0.0939, 0.6122], ["Pb", "8f", 0, 0.3675, 0.533]], "relaxed_in": "r²SCAN", "before_relaxation": {"source": "a calculated one from the Alexandria database", "space_group": "Cmcm", "cell": {"a": 3.666, "b": 11.809, "c": 19.844}, "sites": [["Li", "8f", 0, 0.182, 0.1597], ["Hg", "4c", 0, 0.7751, 0.25], ["Pb", "4c", 0, 0.502, 0.25], ["Pb", "8f", 0, 0.0887, 0.6078], ["Pb", "8f", 0, 0.3648, 0.5364]]}}, "notes_on_the_results": {"notes": ["The values with spin–orbit coupling rest on a further run, with no atom moved. All the others leave it out. In our tests on six compounds, our DFT code and VASP differed by 0.01 eV per atom on average in the coupling's effect on the formation energy. The coupling's change in the states at the Fermi level is only rough, above all near a band's edge, since its tetrahedra aren't corrected for the bands' curvature.", "The formation energy is relative to bcc Li, solid Hg and fcc Pb.", "No moments survive from a start with parallel spins."]}, "run_times": {"relaxation_and_ground_state": ["The learned potential PET-MAD, first guess at the structure, which DFT may not use (16 atoms): 15 s on 4 vCPUs (AMD EPYC).", "Our DFT code, r²SCAN single point, 2 runs (16 atoms): 33 s (80 k-points, light settings) and 62 s (40 k-points, spin-polarised) on 4 vCPUs (Intel Xeon).", "Our DFT code, r²SCAN single point (16 atoms, 80 k-points, spin-polarised, light settings): 15 s on 16 vCPUs (Intel Xeon).", "Our DFT code, r²SCAN relaxation, 2 runs (16 atoms, 7 steps): 41 s (96 k-points) and 62 s (300 k-points) on 16 vCPUs (Intel Xeon).", "Our DFT code, r²SCAN single point with band energies (16 atoms, 160 k-points, bands at 146 k-points): 26 s on 16 vCPUs (AMD EPYC).", "Our DFT code, r²SCAN single point with density of states (16 atoms, 54 k-points, 432-point k-mesh for the density of states): 22 s on 16 vCPUs (Intel Xeon).", "Our DFT code, r²SCAN+SOC single point with density of states (16 atoms, 54 k-points, 432-point k-mesh for the density of states): 45 s on 16 vCPUs (AMD EPYC).", "Together these used 64 vCPU-minutes."]}}